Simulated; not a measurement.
{"property": "adsorption energy", "adsorbate": "CO", "adsorbate_name": "carbon monoxide", "adsorbate_formula": "CO", "surface": "bare NiO(100)", "series": ["Adsorption of CO on bare oxides, changing the oxide"], "definition": "The energy of the slab with one adsorbate, less those of the relaxed clean slab and the free adsorbate, so that a negative one means binding. It has no zero-point, thermal or spin–orbit term.", "method": "Plane-wave PAW DFT, with a dipole correction and Gaussian smearing of 0.01 eV, extrapolated to none. r²SCAN+rVV10 relaxed the slabs at a cutoff of 570 eV with the Γ point. rev-vdW-DF2, RPBE-D3 and HSE06-D3 are self-consistent single points on those structures, at 510 eV. D3 is the dftd3 library's, with zero damping for RPBE and Becke–Johnson damping for HSE06. The free adsorbate is in a box, at Γ. The DFT code's cutoffs are the middle of a smooth edge, and its single points have its search for lower electronic states. Its runs with the adsorbate are spin-polarised, with a free moment.", "slab": "The slab was cut from the bulk crystal, with 3 planes, of which the lowest is held. Its (111) planes of Ni have opposed moments, and the lattice is cubic, at that state's relaxed volume. Its back is bare and relaxed. Its cell has 48 Ni and 48 O, and one adsorbate on one side, which is 0.73 per nm².", "search": "The learned potential PET-MAD with D3 and another learned potential proposed poses from 208 starts and 24 further moves. DFT took a few steps in 10 trials, and went on to relax 4. The search was for the whole molecule, and didn't look for its reactions, whose products may lie much lower. Starts were put in contact, so a barrier may lie between the gas and a structure here.", "known_errors": "Against 25 measured energies of small molecules on bare MgO, TiO₂ and ZnO, r²SCAN+rVV10 passed our check. It missed them by 0.12 eV on average (20% of their mean), always binding too strongly, and changes between like cases by 0.08 eV (23%). The other methods' errors in the energies were 9% in rev-vdW-DF2, 17% in RPBE-D3, 24% in HSE06-D3 and 19% in ωB97M-V. None of those faces was magnetic, so this case counts as unchecked. In 76 adsorptions of molecules on silicon and, less often, its oxide and nitride, mostly weak ones, the mean differences from our values corrected to CCSD(T) were 8% (0.05 eV) for r²SCAN+rVV10, 10% for rev-vdW-DF2, 12% for ωB97M-V, 15% for RPBE-D3 and 17% for HSE06-D3. In 70 random cases, two searches that were at least as thorough as this one differed by over 0.05 eV in five (by up to 1.2 eV, or about 50%), and in a sixth only one of them found a minimum with the molecule whole. So a lower structure is missed in a few per cent or more. In 25 cases, 1.3 to 2 times the area moved the energy by 0.02 eV on average (1%), and 0.19 at most. In 27 cases on nine crystalline faces, a slab half as thick again moved it by 0.01 eV on average (1%) and 0.08 at most, but on rutile TiO₂(110) the thickness moved it by up to 0.3 eV (12%).", "notes": ["No Hubbard U is applied to Ni."], "adsorption_energy_eV": {"r²SCAN+rVV10": -0.87, "rev-vdW-DF2": -1.0, "RPBE-D3": -0.85, "HSE06-D3": -0.52}, "agreement": "The 4 functionals agree on the sign. They span 0.48 eV, or 55% of r²SCAN+rVV10's value.", "log10_of_the_desorption_rate_per_s": {"about": "Only an estimate, which takes the binding energy for the barrier. Its prefactor of 1e15 per second is assumed, and could be off by two or three powers of ten. Each 0.1 eV of error in the energy is about another, and r²SCAN+rVV10 mostly binds too strongly, so the true rate is probably higher, and may lie outside the range. A reaction may come first.", "150 °C": {"r²SCAN+rVV10": 5, "range_over_the_functionals": [3, 9]}, "300 °C": {"r²SCAN+rVV10": 7, "range_over_the_functionals": [6, 10]}}, "in_r²SCAN+rVV10": {"geometry": {"about": "A bond here is a distance within 0.4 Å of the sum of two covalent radii, or 0.3 Å with H.", "binding": "Its C is bonded to 1 Ni of the surface.", "bonds_to_the_surface": {"adsorbate C to surface Ni (which had bonds to 5 O)": {"ang": [1.88], "bond_index_ICOBI": [0.56]}}, "height_of_its_lowest_C_over_the_outermost_Ni_and_O_ang": 2.03, "its_most_changed_bonds_free_and_adsorbed_ang": {"C–O": [[1.126, 1.132]]}, "largest_move_in_the_slab_but_for_H_ang": {"Ni": 0.16}, "shortest_distance_to_its_periodic_images_ang": 11.74}, "parts_of_the_energy_eV": {"straining_the_slab": 0.13, "straining_the_adsorbate": 0.0, "joining_the_two_in_those_shapes": -1.0}, "rVV10's_term_within_the_whole_eV": -0.13, "bader_charges_e": {"net_on_the_adsorbate's_atoms": -0.06, "at_its_closest_bonds_before_and_after": {"adsorbate C": [1.21, 1.12], "surface Ni (which had bonds to 5 O)": [1.25, 1.26]}}, "dipole_of_the_free_adsorbate_debye": 0.18, "shift_of_the_vacuum_level_on_adsorption_eV": -0.03, "moments_muB": {"free_adsorbate": 0.0, "clean_slab": 0.0, "slab_with_the_adsorbate": 0.0, "of_which_on_the_adsorbate_by_hirshfeld": 0.02, "sum_of_the_slab's_atoms'_sizes_clean_and_covered": [77.9, 77.8]}, "vibrations": {"about": "Harmonic and unscaled. The slab is fixed but for atoms bonded to the adsorbate (unless 6.5 or more times as heavy as their partner), so some modes are partly the slab's. The zero-point change is with all of it fixed. The adsorbed list has only modes with over 12% of their kinetic energy on the adsorbate. Modes against the surface are rough, and those under 100 cm⁻¹ aren't listed.", "free_per_cm": [2196], "adsorbed_per_cm": [2136, 351, 346, 344, 152], "change_of_zero_point_energy_on_adsorption_eV": 0.06}, "structure": {"about": "In Å, from the slab's nearest atom, with z along the outward normal.", "cell_ang": [[11.737, 0.0, 0.0], [0.0, 11.737, 0.0], [0.0, 0.0, 21.0]], "adsorbate": ["C -0.01 0.00 1.88", "O -0.02 -0.01 3.01"], "nearest_atoms_of_the_slab": ["Ni 0.00 0.00 0.00", "O -1.49 -1.49 -0.16", "O -1.49 1.49 -0.16", "O 1.49 -1.49 -0.15", "O 1.49 1.49 -0.15", "Ni -2.95 0.00 -0.17", "Ni -0.01 -2.94 -0.17", "Ni 2.94 0.00 -0.16", "Ni -0.01 2.94 -0.17", "O 0.01 0.00 -2.14"]}}, "orbital_levels_from_the_vacuum_eV": {"about": "A thin slab's edges differ from a thick crystal's, and may be those of either face. An empty level within 1.2 eV of the vacuum is left out.", "r²SCAN+rVV10": {"clean_slab_over_the_whole_zone": {"highest_filled": -4.78, "lowest_empty": -2.9}, "free_adsorbate": {"highest_filled": -9.43, "lowest_empty": -1.61}, "with_the_adsorbate_on_the_mesh": {"highest_filled": -4.75, "lowest_empty": -2.89, "shares_of_those_on_the_adsorbate": [0.0, 0.01]}}, "HSE06": {"clean_slab_over_the_whole_zone": {"highest_filled": -5.59, "lowest_empty": -2.0}, "free_adsorbate": {"highest_filled": -10.32}, "with_the_adsorbate_on_the_mesh": {"highest_filled": -5.5, "lowest_empty": -1.92, "shares_of_those_on_the_adsorbate": [0.0, 0.03]}}}, "runs_below": "They are those on the slab with its adsorbate, and any that ran out of memory. The references' had like inputs, and are left out with their warnings. The first steps were stopped after six on purpose, which the DFT code can call a failure.", "run_times": ["relaxations with a learned potential, and not DFT (98 atoms): 14 s on one shared H100.", "search for poses with the learned potential PET-MAD-S 1.6.0 and D3 (98 atoms): 990 s on 16 vCPUs (AMD EPYC).", "r²SCAN+rVV10 first steps from several poses in the DFT code, 3 runs (98 atoms): 183 to 939 s each on 8 vCPUs (AMD EPYC, Intel Xeon).", "r²SCAN+rVV10 relaxation, 3 runs (98 atoms): 94 to 522 s each on 8 vCPUs (AMD EPYC, Intel Xeon).", "r²SCAN+rVV10 forces at displaced structures, for vibrations, in the DFT code (98 atoms): 992 s on 8 vCPUs (AMD EPYC).", "r²SCAN+rVV10 single point (98 atoms): 638 s on 8 vCPUs (Intel Xeon).", "rev-vdW-DF2 and RPBE single points (98 atoms): 328 s on 8 vCPUs (Intel Xeon).", "HSE06 single point (98 atoms): 3,348 s on 8 vCPUs (Intel Xeon)."]}